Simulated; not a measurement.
{"formula": "Sr3Ag2Al9", "space_group": "Immm", "property": "plasma frequency and Fermi velocity", "method": {"name": "r²SCAN", "program": "The DFT code and BoltzTraP2 26.3.1", "known_error": "In our tests on 28 metals, its plasma frequencies missed the measured ones by 13% in the median and were mostly too high, most of all in the magnets Fe and FeSn, at 1.7 and 2.6 times the measured."}, "notes": ["BoltzTraP2 interpolated the bands from 2236 irreducible k-points. The sums over the Fermi surface are at 300 K, without spin–orbit coupling. The plasma frequency is Drude's, unscreened. All electrons are taken to have one mean free path λ, which isn't calculated. Correlations that make electrons heavier are left out."], "values": {"plasma_frequency_eV": 3.1, "rms_fermi_velocity_1e5_m_per_s": 6.04, "resistivity_times_mean_free_path_1e-16_ohm_m2": 32.5, "lowest_plasma_frequency_eV": 2.57, "highest_plasma_frequency_eV": 3.79, "resistivity_times_mean_free_path_along_best_axis_1e-16_ohm_m2": 22.1, "resistivity_times_mean_free_path_along_worst_axis_1e-16_ohm_m2": 44.6}, "structure": {"cell": {"a": 4.541, "b": 10.059, "c": 13.256}, "sites": [["Sr", "2a", 0, 0, 0], ["Sr", "4i", 0, 0, 0.3012], ["Ag", "4h", 0, 0.1961, 0.5], ["Al", "2d", 0.5, 0, 0.5], ["Al", "8l", 0, 0.2797, 0.1387], ["Al", "8l", 0, 0.3628, 0.3406]], "relaxed_in": "r²SCAN", "starting_structure": "a calculated one from the Alexandria database"}, "ground_state": {"method": "r²SCAN", "program": "dft", "energy_above_hull_meV_per_atom": 55, "magnetic_order": "none"}, "notes_on_the_results": {"notes": ["The plasma frequency is 3.79 eV along a, 2.79 along c and 2.57 along b, with a root mean square of 3.10. On their own k-mesh, these sums have 0.22 states per eV and atom at the Fermi level.", "The resistivity times λ is 22.1 × 10⁻¹⁶ Ω m² along a, 40.5 along c and 44.6 along b, with a harmonic mean of 32.5."]}, "run_times": {"this_property": ["r²SCAN single point with band energies, 10 runs (14 atoms, 135 k-points): from 7 s (bands at 54 k-points) to 35 s (bands at 1,118 k-points) on 16 vCPUs (AMD EPYC), summing to 3.4 min.", "BoltzTraP2, band interpolation and Boltzmann transport, 5 runs (14 atoms): from 3 s (7 bands, 54 irreducible k-points) to 25 s (8 bands, 2,236 irreducible k-points) on 4 vCPUs (Intel Xeon), summing to 44 s.", "Together these used 57 vCPU-minutes."]}}